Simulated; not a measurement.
{"formula": "Nb2SnC", "space_group": "P6_3/mmc", "property": "relaxed structure and ground state", "method": {"name": "PBE+D3", "program": "dft", "in_general": "The crystal is relaxed with density functional theory in a plane-wave PAW code, using PBE+D3, with spin. That is PBE, a GGA functional, with the D3(BJ) correction for dispersion forces. DFT starts from a learned potential's guess (PET-MAD or PET-OMat) where that lies near the starting structure, and from the starting structure too where the guess goes far. A few collinear magnetic orders are tried wherever a moment survives, and the relaxation keeps the starting symmetry unless such an order lowers it. All this is at 0 K, for perfectly ordered crystals, without zero-point energy, spin–orbit coupling or a Hubbard U."}, "values": {"volume_Å3_per_atom": 15.53, "density_g_per_cm3": 8.46, "formation_energy_eV_per_atom": -0.487, "band_gap_eV": 0.0, "magnetic_order": "none"}, "structure": {"cell": {"a": 3.226, "c": 13.782}, "sites": [["Nb", "4f", "1/3", "2/3", 0.5832], ["Sn", "2c", "1/3", "2/3", 0.25], ["C", "2a", 0, 0, 0]], "relaxed_in": "PBE+D3", "starting_structure": "a calculated one from the Materials Project", "before_relaxation": {"space_group": "P6_3/mmc", "cell": {"a": 3.283, "c": 13.769}, "sites": [["Nb", "4f", "1/3", "2/3", 0.5833], ["Sn", "2c", "1/3", "2/3", 0.25], ["C", "2a", 0, 0, 0]]}}, "notes_on_the_results": {"notes": ["Relaxed Nb₂SnC: space group P6_3/mmc, 8 atoms in the primitive cell, 15.53 Å³ per atom, 8.46 g/cm³", "Neighbours: Nb has 3 C at 2.19 Å, 9 Nb (3 at 2.95 and 6 at 3.23 Å) and 3 Sn at 2.96 Å. Sn has 6 Nb at 2.96 Å and 6 Sn at 3.23 Å [anticuboctahedron]. C has 6 Nb at 2.19 Å [CNb₆ octahedron, angles 85 to 95°].", "Formation energy: −0.487 eV per atom, from bcc Nb (space group Im-3m), white Sn (space group I4_1/amd; PBE+D3 puts this form 49 meV per atom lower than grey Sn) and graphite (space group P6_3/mmc).", "Magnetism: no moments. No lower state came from starting with parallel spins.", "Band gap (PBE+D3): none, so it is a metal. The density of states at the Fermi level, averaged over about 0.1 eV, is 0.43 per eV per atom."]}, "run_times": {"this_calculation": ["PBE+D3 single point, 5 runs (8 atoms): from 3 s (363 k-points, light settings) to 6 s (900 k-points) on 4 vCPUs, summing to 22 s.", "PBE+D3 relaxation, 2 runs (8 atoms): 7 s (432 k-points, 5 steps) and 8 s (900 k-points, 4 steps) on 4 vCPUs (AMD EPYC).", "PBE+D3 single point with band energies (8 atoms, 432 k-points, bands at 150 k-points): 7 s on 4 vCPUs (AMD EPYC).", "s-dftd3, D3 dispersion energies at several volumes (8 atoms): 1 s on 4 vCPUs (AMD EPYC).", "Together these used 3.0 vCPU-minutes."]}}